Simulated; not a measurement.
{"formula": "In2Zr2TiS6", "space_group": "C2/m", "property": "band gap", "method": {"name": "HSE06, without phonons or spin–orbit coupling", "program": "dft", "known_error": "In our tests HSE06 left no gap in two magnets that are measured to have one of about 1 eV or more."}, "notes": ["The calculation keeps the crystal's symmetry, so it could miss a gap that needs orbitals or charges to order, or atoms to pair.", "The remaining notes are on the crystal's structure and ground state.", "Without a U, r²SCAN can turn an insulating sulfide or selenide with moments into a metal, as r²SCAN did GaV₄S₈ in our tests, though most such metals had no gap in HSE06 either.", "r²SCAN can give a metal moments that are too large, or that the real one lacks, and can choose the wrong order."], "caution": "The crystal's structure or ground state is in some doubt; see the notes after the results.", "structure": {"cell": {"a": 6.273, "b": 10.81, "c": 7.855, "beta": 105.7}, "sites": [["In", "4g", 0, 0.1674, 0], ["Zr", "4h", 0, 0.3299, 0.5], ["Ti", "2c", 0, 0, 0.5], ["S", "4i", 0.2568, 0, 0.3065], ["S", "8j", 0.2326, 0.1641, 0.6982]], "relaxed_in": "r²SCAN", "starting_structure": "a calculated one from the Alexandria database"}, "values": {"band_gap_eV": 0.0, "sizes_of_the_largest_moments_within_atomic_spheres_μB": {"Ti": 0.97}}, "ground_state": {"method": "r²SCAN", "program": "dft", "energy_above_hull_meV_per_atom": 43, "band_gap_eV": 0.0, "magnetic_order": "antiferromagnetic"}, "notes_on_the_results": {"notes": ["The remaining notes are on the crystal's structure and ground state.", "A non-collinear magnetic order, of which none was calculated, is likely to be lower."]}, "run_times": {"this_property": ["HSE06 single point with band energies, 2 runs (22 atoms, 30 k-points, bands at 7 k-points, spin-polarised): 80 to 95 s each on 32 vCPUs (AMD EPYC).", "PBEsol+U single point, 2 runs (22 atoms, 8 k-points, spin-polarised): 21 to 22 s each on 4 vCPUs (AMD EPYC).", "PBEsol+U search for the lowest filling of the orbitals (22 atoms, 8 k-points, spin-polarised, light settings): 4.7 min on 4 vCPUs (AMD EPYC).", "Together these used 1.9 vCPU-hours."]}}